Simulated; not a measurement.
{"formula": "V2B3", "space_group": "Cmcm", "property": "surface energy and work function", "of": {"face": "(0 1 0)", "termination": "V, with B at 0.66 Å beneath it as cut"}, "method": {"name": "r²SCAN on a slab", "program": "dft", "known_error": "In our r²SCAN tests, work functions were 0.2 eV too low on average and up to 0.7 (37 faces of 16 crystals), and five elements' mean surface energies within 21% of measurement; compounds' are untested."}, "notes": ["The surface stress is rough: in our test on one face of a metal, it went from 0.8 to 1.9 N/m with the mesh and the thickness.", "The cut breaks 44.6 V–V (2.68 Å) and 22.3 V–B (2.31 Å) bonds per nm², for the two new faces together.", "The slab is bare and stoichiometric. A learned potential (PET-OMat) chose its cut and starting positions, from which r²SCAN relaxed it. A reconstruction may have been missed, and no other thickness was tried."], "structure": {"cell": {"a": 3.022, "b": 18.337, "c": 2.97}, "sites": [["V", "4c", 0, 0.0706, 0.25], ["V", "4c", 0, 0.7949, 0.25], ["B", "4c", 0, 0.3823, 0.25], ["B", "4c", 0, 0.4764, 0.25], ["B", "4c", 0, 0.669, 0.25]], "relaxed_in": "r²SCAN", "starting_structure": "a measured one from the Crystallography Open Database", "slab": {"atoms": 20, "thickness_A": 18.3, "surface_cell": {"a": 2.97, "b": 3.02, "gamma": 90.0}}}, "values": {"surface_energy_J_per_m2": 3.74, "work_function_eV": 4.0, "tensile_surface_stress_averaged_over_directions_N_per_m": 2.8, "outer_atoms_move_out_from_slab_middle_A": {"V": -0.07}}, "ground_state": {"method": "r²SCAN", "program": "dft", "energy_above_hull_meV_per_atom": 0, "magnetic_order": "none"}, "run_times": {"this_property": ["The learned potential PET-OMat, first guess at the structure, which DFT may not use (10 atoms): 11 s on 4 vCPUs (Intel Xeon).", "The learned potential PET-OMat, screening and relaxations of candidate slabs, 3 runs (at most 112 atoms): from 34 s (1 face) to 3.0 min (14 faces) on 16 vCPUs (AMD EPYC), summing to 4.7 min.", "r²SCAN relaxation in a fixed cell, 3 runs (cell with vacuum): from 32 s (20 atoms, 156 k-points, 4 steps) to 4.3 min (60 atoms, 36 k-points, 5 steps) on 16 vCPUs, summing to 7.4 min.", "r²SCAN single point, 6 runs: from 11 s (10 atoms, 2,736 k-points) to 85 s (60 atoms, 78 k-points, cell with vacuum) on 16 vCPUs (AMD EPYC), summing to 3.4 min.", "Together these used 4.2 vCPU-hours.", "These runs were for 3 cuts of its faces together."]}}